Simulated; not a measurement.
{"material": "amorphous Al₀.₅B₀.₅O₀.₉₁N₀.₃₉ on GaN", "family": "amorphous insulators on GaN and silicon carbide", "design": {"channel": "GaN", "host": "Al", "guest": "B", "share": 0.5, "nitrogen": 0.3}, "what": "one cell of amorphous Al₀.₅B₀.₅O₀.₉₁N₀.₃₉", "formula": "Al29B29N22O54", "method": "Quenched from the melt with the learned potential PET-MAD, which also gave the vibrations, and relaxed with its cell in r²SCAN (our DFT code). The gap with vibrations is from one snapshot, so its difference from the gap at rest is noisy. A gap is at Γ. It passes over one filled level for every 20 anions, and up to as many empty ones that are spread over fewer than ten atoms. The optical permittivity is from r²SCAN in VASP.", "check_against_measurements": {"summary": "Barriers for holes were compared with 18 photoemission values from three groups, mostly of simple oxides on GaN. A change of insulator within one group's values was 0.63 eV off, against 1.03 eV for predicting no change, but among the metal oxides alone it was hardly better than predicting no change. Barriers for electrons failed the same check (1.6 eV off, no better than no change), and oxynitrides, the interface's own dipole and the other properties are unchecked.", "properties": {"barrier for holes": {"bar": "missed, with an error in a change of 0.63 eV, where 0.5 was allowed and predicting no change gives 1.03", "least_change_taken_as_resolved": "0.65 eV"}}, "failed": {"barrier for electrons": "an error in a change of 1.63 eV, against a bar of 0.50 and 1.60 for predicting no change"}}, "known_limit": "Against 12 measured cases on GaN and SiC, ten of this method's conduction edges were within about 0.8 eV, as often high as low. MgO's was about 3 eV too low, and that of an oxide of Al and Ti 1.5 eV too high. So a change in the barrier for electrons between insulators was no better than predicting none.", "caveats": ["By our own rule, a cell is partly crystallised if its cations' strongest Bragg peak is over half a perfect crystal's. Glassy ones have 0.15 to 0.4 of it, and some lie between.", "The hybrid's gaps of these glasses can miss those of real films by about 2 eV either way. Silica's is 9.9 eV against a measured 8.9 (Afanas'ev and Stesmans, 2000), and MgO's barriers on GaN are 2.3 eV for holes and 0.1 for electrons, against a measured 1.2 and 2.8 (Supardan and colleagues, 2019)."], "quench_ps": 13.8, "partly_crystallised": false, "density_g_cm3": 2.247, "optical_permittivity_zz": 2.578, "gap_ev": {"r2scan": 3.887, "hse06": 4.819, "dielectric_dependent_pbe0": 6.769, "dielectric_dependent_pbe0_with_vibrations": 6.667}, "cations": {"Al": {"anions_around": 4.414, "median_bond_angstrom": 1.814}, "B": {"anions_around": 2.931, "median_bond_angstrom": 1.42}}, "largest_force_left_ev_angstrom": 0.045, "structure_from_learned_potential": {"lattice_angstrom": [[11.878, 0.0, 0.0], [0.0, 11.878, 0.0], [0.0, 0.0, 11.878]], "sites_fractional": [["O", 0.7566, 0.1, 0.3028], ["O", 0.5708, 0.8554, 0.9433], ["N", 0.2958, 0.1707, 0.8906], ["B", 0.8465, 0.7221, 0.9547], ["O", 0.0094, 0.9683, 0.5252], ["Al", 0.5196, 0.2319, 0.4231], ["Al", 0.4192, 0.8704, 0.3995], ["O", 0.5301, 0.3037, 0.5545], ["O", 0.9822, 0.1528, 0.2482], ["O", 0.1569, 0.7597, 0.8705], ["O", 0.2388, 0.2407, 0.1985], ["Al", 0.1572, 0.2293, 0.943], ["Al", 0.9752, 0.1234, 0.8407], ["O", 0.9071, 0.8579, 0.683], ["Al", 0.4303, 0.3534, 0.6512], ["Al", 0.5384, 0.5652, 0.7884], ["O", 0.2714, 0.829, 0.1291], ["Al", 0.3595, 0.722, 0.1844], ["N", 0.7518, 0.026, 0.5414], ["B", 0.1821, 0.5481, 0.2287], ["Al", 0.8214, 0.9727, 0.9506], ["O", 0.1313, 0.4911, 0.6795], ["O", 0.738, 0.6961, 0.9404], ["O", 0.4397, 0.7005, 0.0679], ["O", 0.7746, 0.9618, 0.8], ["Al", 0.0354, 0.7358, 0.3316], ["N", 0.8009, 0.5139, 0.0181], ["O", 0.9269, 0.1855, 0.4684], ["B", 0.559, 0.4737, 0.0654], ["O", 0.2944, 0.386, 0.6282], ["O", 0.4464, 0.2329, 0.7557], ["O", 0.8975, 0.1235, 0.6996], ["Al", 0.0414, 0.0128, 0.0709], ["B", 0.0801, 0.1045, 0.2776], ["B", 0.7394, 0.399, 0.0256], ["O", 0.8142, 0.3266, 0.2899], ["O", 0.9179, 0.7645, 0.2392], ["N", 0.9819, 0.7271, 0.4727], ["B", 0.827, 0.528, 0.1439], ["Al", 0.2635, 0.207, 0.3401], ["B", 0.193, 0.3346, 0.1507], ["B", 0.8151, 0.5124, 0.5259], ["B", 0.1676, 0.7319, 0.755], ["N", 0.6096, 0.1089, 0.6855], ["O", 0.7005, 0.9542, 0.0496], ["Al", 0.7539, 0.119, 0.7505], ["B", 0.1206, 0.3869, 0.3326], ["N", 0.1048, 0.3, 0.6059], ["O", 0.387, 0.1853, 0.4009], ["N", 0.747, 0.8959, 0.2706], ["N", 0.7415, 0.5258, 0.233], ["N", 0.1376, 0.1139, 0.3856], ["Al", 0.0003, 0.5546, 0.7089], ["O", 0.5805, 0.3163, 0.3248], ["B", 0.9053, 0.5431, 0.9326], ["N", 0.2741, 0.7422, 0.6963], ["Al", 0.0224, 0.7866, 0.9384], ["Al", 0.8981, 0.0645, 0.5586], ["B", 0.6476, 0.0812, 0.5717], ["O", 0.4797, 0.6932, 0.7358], ["O", 0.3735, 0.8177, 0.5287], ["O", 0.5642, 0.9087, 0.3818], ["B", 0.3678, 0.2527, 0.8467], ["O", 0.6787, 0.6855, 0.3502], ["N", 0.1566, 0.4296, 0.2263], ["O", 0.1708, 0.3383, 0.039], ["Al", 0.8648, 0.1958, 0.3308], ["O", 0.0602, 0.1199, 0.976], ["O", 0.7347, 0.3007, 0.7287], ["O", 0.3249, 0.9723, 0.9514], ["Al", 0.0176, 0.8207, 0.5894], ["Al", 0.6862, 0.0025, 0.3988], ["N", 0.0655, 0.2465, 0.8163], ["N", 0.9023, 0.562, 0.5913], ["Al", 0.7911, 0.4012, 0.825], ["B", 0.3773, 0.7326, 0.7653], ["O", 0.177, 0.856, 0.5549], ["B", 0.6304, 0.8648, 0.0369], ["N", 0.4304, 0.4522, 0.0601], ["B", 0.4031, 0.4521, 0.9355], ["O", 0.122, 0.6284, 0.2826], ["B", 0.2781, 0.803, 0.5876], ["O", 0.1016, 0.8854, 0.0187], ["Al", 0.8945, 0.453, 0.307], ["Al", 0.1394, 0.9611, 0.4444], ["Al", 0.6455, 0.366, 0.6279], ["N", 0.4452, 0.0393, 0.8096], ["O", 0.3649, 0.7882, 0.8708], ["O", 0.1292, 0.0339, 0.1912], ["N", 0.5996, 0.5844, 0.0335], ["B", 0.783, 0.2054, 0.9923], ["O", 0.7278, 0.4452, 0.542], ["O", 0.3021, 0.9451, 0.3478], ["N", 0.9457, 0.6543, 0.9603], ["N", 0.6353, 0.3853, 0.0868], ["Al", 0.6099, 0.7974, 0.2861], ["B", 0.0778, 0.2698, 0.71], ["O", 0.9679, 0.9714, 0.8393], ["Al", 0.2455, 0.8449, 0.9722], ["B", 0.5494, 0.6854, 0.0681], ["O", 0.1897, 0.3254, 0.4015], ["Al", 0.0665, 0.2477, 0.4658], ["B", 0.8352, 0.8289, 0.259], ["O", 0.898, 0.9973, 0.0869], ["B", 0.1812, 0.4002, 0.6356], ["O", 0.6147, 0.7801, 0.1203], ["B", 0.3598, 0.5148, 0.1213], ["N", 0.2916, 0.5818, 0.1803], ["O", 0.587, 0.1052, 0.4724], ["N", 0.8415, 0.5644, 0.4107], ["O", 0.3622, 0.3605, 0.8803], ["O", 0.1073, 0.8655, 0.3267], ["O", 0.7534, 0.1633, 0.0917], ["O", 0.8223, 0.1275, 0.9046], ["N", 0.9182, 0.4901, 0.8281], ["O", 0.675, 0.5224, 0.8504], ["Al", 0.2129, 0.9159, 0.2356], ["Al", 0.4553, 0.9049, 0.8796], ["Al", 0.6764, 0.3756, 0.2392], ["O", 0.0125, 0.3822, 0.3754], ["B", 0.9186, 0.6314, 0.4924], ["B", 0.8827, 0.9275, 0.7652], ["O", 0.9346, 0.5114, 0.1757], ["B", 0.5048, 0.1205, 0.744], ["O", 0.4241, 0.5435, 0.8775], ["O", 0.5356, 0.4506, 0.6947], ["N", 0.788, 0.3176, 0.9567], ["O", 0.4497, 0.765, 0.2916], ["O", 0.8775, 0.8333, 0.9546], ["O", 0.0667, 0.7051, 0.704], ["Al", 0.7731, 0.0326, 0.1666], ["B", 0.7484, 0.5989, 0.3306], ["B", 0.7025, 0.5836, 0.9617], ["B", 0.3482, 0.0652, 0.8811]]}, "structure_after_r2scan": {"lattice_angstrom": [[11.781, 0.164, 0.103], [0.164, 12.082, 0.058], [0.103, 0.058, 11.777]], "sites_fractional": [["O", 0.756, 0.1016, 0.3025], ["O", 0.5607, 0.8696, 0.9432], ["N", 0.283, 0.1764, 0.877], ["B", 0.8425, 0.7214, 0.9458], ["O", 0.0118, 0.9685, 0.5202], ["Al", 0.5205, 0.2298, 0.4232], ["Al", 0.419, 0.8716, 0.4018], ["O", 0.5324, 0.2991, 0.556], ["O", 0.9815, 0.1538, 0.2437], ["O", 0.1511, 0.7626, 0.8703], ["O", 0.2328, 0.2411, 0.1915], ["Al", 0.1461, 0.2334, 0.94], ["Al", 0.971, 0.1241, 0.8409], ["O", 0.914, 0.8624, 0.6868], ["Al", 0.4351, 0.3505, 0.6579], ["Al", 0.5351, 0.5445, 0.7988], ["O", 0.2751, 0.8378, 0.1242], ["Al", 0.3601, 0.7292, 0.1827], ["N", 0.7545, 0.0237, 0.5384], ["B", 0.18, 0.552, 0.2308], ["Al", 0.8185, 0.9739, 0.9488], ["O", 0.1317, 0.4859, 0.6737], ["O", 0.7367, 0.6916, 0.9237], ["O", 0.4422, 0.7032, 0.0663], ["O", 0.7726, 0.9669, 0.799], ["Al", 0.0323, 0.7386, 0.3314], ["N", 0.8054, 0.5151, 0.0165], ["O", 0.9261, 0.1869, 0.4661], ["B", 0.5674, 0.4822, 0.0746], ["O", 0.2961, 0.3734, 0.6353], ["O", 0.455, 0.2386, 0.7695], ["O", 0.8989, 0.1217, 0.6964], ["Al", 0.0378, 0.0145, 0.0705], ["B", 0.0812, 0.1067, 0.2741], ["B", 0.7476, 0.4026, 0.0263], ["O", 0.8187, 0.3296, 0.2899], ["O", 0.9181, 0.7685, 0.2337], ["N", 0.9742, 0.7312, 0.4727], ["B", 0.8288, 0.5296, 0.1425], ["Al", 0.2655, 0.2045, 0.3317], ["B", 0.1916, 0.3381, 0.145], ["B", 0.8198, 0.5117, 0.5253], ["B", 0.164, 0.7302, 0.7553], ["N", 0.6127, 0.1126, 0.6867], ["O", 0.693, 0.9613, 0.0483], ["Al", 0.7544, 0.1323, 0.7509], ["B", 0.1273, 0.387, 0.3309], ["N", 0.1043, 0.297, 0.6043], ["O", 0.3935, 0.1813, 0.3845], ["N", 0.7441, 0.9008, 0.2661], ["N", 0.7415, 0.5272, 0.2342], ["N", 0.1388, 0.1152, 0.3815], ["Al", 0.0021, 0.5551, 0.7071], ["O", 0.5855, 0.3178, 0.3306], ["B", 0.9081, 0.5439, 0.9308], ["N", 0.2736, 0.7392, 0.6985], ["Al", 0.017, 0.785, 0.9457], ["Al", 0.8995, 0.0645, 0.5547], ["B", 0.6502, 0.079, 0.5727], ["O", 0.4708, 0.6699, 0.7541], ["O", 0.3776, 0.8178, 0.5333], ["O", 0.5625, 0.9115, 0.3809], ["B", 0.3775, 0.2452, 0.8669], ["O", 0.6814, 0.691, 0.3454], ["N", 0.1653, 0.4331, 0.2247], ["O", 0.1639, 0.3426, 0.0333], ["Al", 0.863, 0.1962, 0.3286], ["O", 0.0575, 0.1202, 0.9744], ["O", 0.7394, 0.2983, 0.7294], ["O", 0.3062, 0.9772, 0.9339], ["Al", 0.0178, 0.8219, 0.586], ["Al", 0.6851, 0.0028, 0.3981], ["N", 0.049, 0.2518, 0.8166], ["N", 0.9008, 0.5652, 0.5919], ["Al", 0.7981, 0.3995, 0.8231], ["B", 0.3734, 0.726, 0.7724], ["O", 0.1771, 0.852, 0.5546], ["B", 0.6244, 0.8734, 0.0342], ["N", 0.441, 0.4603, 0.0846], ["B", 0.42, 0.4194, 0.9665], ["O", 0.1111, 0.6233, 0.2879], ["B", 0.2795, 0.7998, 0.5903], ["O", 0.0938, 0.8836, 0.0228], ["Al", 0.8978, 0.4538, 0.307], ["Al", 0.1449, 0.9593, 0.441], ["Al", 0.6505, 0.3623, 0.6231], ["N", 0.4364, 0.0427, 0.7975], ["O", 0.3614, 0.7918, 0.8721], ["O", 0.13, 0.034, 0.1876], ["N", 0.6026, 0.5878, 0.0295], ["B", 0.7816, 0.2092, 0.9923], ["O", 0.7403, 0.4367, 0.5394], ["O", 0.2955, 0.9432, 0.3526], ["N", 0.9439, 0.6549, 0.9562], ["N", 0.6434, 0.3917, 0.09], ["Al", 0.6102, 0.8029, 0.2831], ["B", 0.0684, 0.2705, 0.7085], ["O", 0.9638, 0.9747, 0.8446], ["Al", 0.2382, 0.8492, 0.9675], ["B", 0.5531, 0.6897, 0.0638], ["O", 0.1949, 0.3214, 0.3986], ["Al", 0.067, 0.2472, 0.4627], ["B", 0.834, 0.8336, 0.2531], ["O", 0.8933, 0.9987, 0.0847], ["B", 0.1819, 0.393, 0.6355], ["O", 0.6169, 0.7836, 0.1138], ["B", 0.363, 0.5258, 0.1335], ["N", 0.2877, 0.5946, 0.1843], ["O", 0.5851, 0.1029, 0.4746], ["N", 0.8433, 0.5674, 0.4091], ["O", 0.4036, 0.3099, 0.955], ["O", 0.1074, 0.8632, 0.3241], ["O", 0.7477, 0.1681, 0.0919], ["O", 0.8164, 0.1312, 0.9033], ["N", 0.9219, 0.4903, 0.8269], ["O", 0.678, 0.5131, 0.8507], ["Al", 0.2121, 0.9172, 0.2334], ["Al", 0.4448, 0.9114, 0.8728], ["Al", 0.6795, 0.3783, 0.2432], ["O", 0.017, 0.3834, 0.3739], ["B", 0.9156, 0.6351, 0.4932], ["B", 0.8824, 0.9326, 0.7662], ["O", 0.9368, 0.5125, 0.1744], ["B", 0.5057, 0.1239, 0.7442], ["O", 0.424, 0.4885, 0.879], ["O", 0.5408, 0.447, 0.6896], ["N", 0.7953, 0.3197, 0.9582], ["O", 0.4501, 0.7715, 0.2896], ["O", 0.8687, 0.8319, 0.9555], ["O", 0.0672, 0.6997, 0.7024], ["Al", 0.7672, 0.0376, 0.1642], ["B", 0.7493, 0.6017, 0.3297], ["B", 0.7055, 0.5819, 0.9552], ["B", 0.333, 0.0702, 0.8648]]}, "run_times": ["r²SCAN and HSE06 on the channel's crystal in our DFT code (4 atoms): 11 s on 16 vCPUs (Intel Xeon).", "melt, quench and vibrations of the glass with PET-MAD, 6 runs (134 atoms): 3,518 to 6,356 s each on 4 vCPUs (AMD EPYC).", "r²SCAN relaxation of the glass in our DFT code, 6 runs (134 atoms): 129 to 418 s each on 16 vCPUs (AMD EPYC, Intel Xeon).", "levels of the glass in our DFT code, once with HSE06 and twice with dielectric-dependent PBE0, 6 runs (134 atoms): 173 to 423 s each on 16 vCPUs (AMD EPYC, Intel Xeon).", "melt and quench of the insulator on the channel with PET-MAD, 10 runs (319 atoms): 717 to 1,908 s each on 16 vCPUs (AMD EPYC, Intel Xeon).", "r²SCAN relaxation of the stack in our DFT code, 10 runs (409 atoms): 470 to 1,843 s each on 16 vCPUs (AMD EPYC, Intel Xeon)."]}